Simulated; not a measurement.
{"formula": "La6AgAu", "space_group": "I4/mmm", "property": "Bader charges", "method": {"name": "r²SCAN, with Bader's analysis of the density", "program": "our DFT code", "known_error": "In our tests on over 100 crystals, our DFT code's and VASP's mean charges of an element differed by 0.01 e in the median, and by about 0.3 e at most, in perchlorates, where our DFT code's match a calculation with all the electrons."}, "notes": ["Sites are numbered by element in the order of the structure's list, and are given only where an element's atoms differ by 0.05 e or more.", "A Bader charge is not an oxidation state: in a salt it's usually smaller, and in an alloy it also counts how the atoms share the space.", "Our own script averages the atoms' charges, and gives any maximum of the density on a bond between two like atoms of a non-metal or metalloid to those atoms.", "Electrons between the atoms, as in an electride, count as an atom's unless the density has a maximum there.", "The values leave out spin–orbit coupling.", "The remaining notes are on the crystal's structure and ground state.", "r²SCAN can give a metal moments that are too large, or that the real one lacks, and can choose the wrong order."], "structure": {"cell": {"a": 5.4, "c": 18.031}, "sites": [["La", "4e", 0, 0, 0.2492], ["La", "8g", 0, 0.5, 0.1029], ["Ag", "2a", 0, 0, 0], ["Au", "2b", 0, 0, 0.5]], "relaxed_in": "r²SCAN", "starting_structure": "a calculated one from the Alexandria database"}, "values": {"mean_charges_e": {"La": 0.51, "Ag": -1.31, "Au": -1.72}, "charges_of_unlike_sites_e": {"La1": 0.03, "La2": 0.74}, "mean_basin_volumes_Å3": {"La": 33.0, "Ag": 30.7, "Au": 34.2}}, "ground_state": {"method": "r²SCAN", "program": "our DFT code", "energy_above_hull_meV_per_atom": 7, "magnetic_order": "antiferromagnetic"}, "run_times": {"this_property": ["Our DFT code, r²SCAN single point with Bader charges, 2 runs (16 atoms, 243 k-points, spin-polarised): 91 s to 1.8 min each on 16 vCPUs (AMD EPYC)."]}}